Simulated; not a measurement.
{"formula": "CsUCl5", "space_group": "C2/c", "property": "effective masses", "method": {"name": "r²SCAN+U without spin–orbit coupling or phonons, as the bare bands' conductivity masses, averaged over each edge's carriers at 300 K", "program": "The DFT code and BoltzTraP2 26.3.1"}, "notes": ["A carrier's mass is the harmonic mean over directions.", "The distance to the next band is the least at one k-point, among the states within 0.1 eV of the edge.", "The moments are held in their order, which a real crystal may have lost at 300 K. Another order, even of nearly the same energy, can halve or double a heavy mass.", "Values are capped at 50 mₑ. A heavier mass is only rough, and the interpolation's noise can make it far too light.", "These masses can depend strongly on the U, and with the same U two codes differed by a quarter in one of our tests. Real carriers in such a crystal may hop as small polarons, which are left out.", "In reality an actinide's 5f bands are much changed by spin–orbit coupling and by correlation, which are left out, so the figures for any edge that is made of them are only a rough guide.", "Coordinates of k are in the reciprocal axes of the conventional cell.", "The remaining notes are on the crystal's structure and ground state.", "The ground state's moments on uranium are the spins alone, without the orbital moments that spin–orbit coupling brings. The real moments on uranium, and their order, may be quite different, or they may vanish.", "In our tests on UO₂, CeO₂ and CeF₃, the gap in r²SCAN+U was about 1 to 3 eV too narrow (against the measured gaps in Chen and Kaltsoyannis, J. Phys. Chem. C 126, 11426, 2022; Lukens et al., Chemical Science, 2023; and Itoh et al., Journal of Luminescence, 2009).", "With spin–orbit coupling a gap in r²SCAN+U is usually too narrow, so it needn't be nearer the real one than the gap without.", "r²SCAN+U can choose the wrong magnetic order, or give one to a crystal that really has none."], "caution": "Some of these results are doubtful; see the notes after them.", "structure": {"cell": {"a": 12.36, "b": 7.837, "c": 11.125, "beta": 114.55}, "sites": [["Cs", "4e", 0, 0.4974, 0.25], ["U", "4a", 0, 0, 0], ["Cl", "4e", 0, 0.0286, 0.25], ["Cl", "8f", 0.1256, 0.2774, 0.0487], ["Cl", "8f", 0.1851, 0.1892, 0.6069]], "relaxed_in": "r²SCAN+U (U = 1 eV on uranium)", "starting_structure": "a calculated one from the Alexandria database"}, "values": {"electron_mass_mₑ": "over 50", "electron_masses_by_direction_mₑ": {"along a": 28, "along b": "over 50", "normal to the ab plane": "over 50"}, "electron_density_of_states_mass_mₑ": 18, "effective_density_of_conduction_states_at_300_K_per_cm3": 1.9e+21, "conduction_bottom_at": "zone-boundary point k = (0.5, 0.5, 0)", "distance_to_the_next_conduction_band_of_its_spin_eV": 0.27, "hole_mass_mₑ": "over 50", "hole_masses_by_direction_mₑ": {"along a": "over 50", "along b": "over 50", "normal to the ab plane": "over 50"}, "hole_density_of_states_mass_mₑ": 17, "effective_density_of_valence_states_at_300_K_per_cm3": 1.8e+21, "valence_top_at": "Γ", "distance_to_the_next_valence_band_of_its_spin_eV": 0.04}, "ground_state": {"method": "r²SCAN+U", "program": "dft", "energy_above_hull_meV_per_atom": 37, "magnetic_order": "antiferromagnetic"}, "notes_on_the_results": {"notes": ["Electrons, whose edge lies at the zone-boundary point k = (0.5, 0.5, 0): 28.4 mₑ along a, 57 along b and 34000 normal to the ab plane, with a harmonic mean of 57. Their density-of-states mass, with all bands and valleys, is 17.8 mₑ. At the edge's own wavevector, the next band of its spin lies 0.32 eV higher. Among the states within 0.1 eV of the edge, that vertical distance falls to about 0.27 eV.", "Holes, whose edge lies at Γ: 66 mₑ along a, 89 along b and 280 normal to the ab plane, with a harmonic mean of 100. Their density-of-states mass, with all bands and valleys, is 17.4 mₑ. At the edge's own wavevector, the next band of its spin lies 0.09 eV lower. Among the states within 0.1 eV of the edge, that vertical distance falls to about 0.04 eV.", "The gap of these bands, 1.96 eV, is well under HSE06's, 3.35, so their edges may be other states than the real ones, or have other shapes.", "The remaining notes are on the crystal's structure and ground state.", "The crystal's relaxation moved far from the starting structure."], "on_the_method": {"known_error": "We have no test on magnets or on bands as narrow as its electrons' and holes', whose masses depend strongly on the functional and the U, and whose real carriers often hop as small polarons."}}, "run_times": {"this_property": ["r²SCAN+U single point with band energies, 4 runs (14 atoms, 75 k-points, spin-polarised): from 96 s (bands at 40 k-points) to 3.1 min (bands at 320 k-points) on 16 vCPUs (Intel Xeon), summing to 8.8 min.", "BoltzTraP2, band interpolation and Boltzmann transport (14 atoms, 10 bands, 62 irreducible k-points): 3 s on 4 vCPUs (AMD EPYC).", "Together these used 2.4 vCPU-hours."]}}